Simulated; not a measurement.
{"step": "cyclo[C(CH3)N(CH3)SiHN(CH3)]* → cyclo[C(CH3)N(CH3)SiN(CH3)]* + H*", "face": "Ni(111)", "about": "Part of a network of reactions for the thermal atomic layer deposition of Ni on itself. The slab was cut from the crystal at rev-vdW-DF2's lattice (a = 3.497 Å), and is 6.1 Å thick, with its lowest 50% of atoms held. It's a magnet in rev-vdW-DF2, with up to 0.7 μB on an atom, and the learned potentials that proposed its structures take no spin. In rev-vdW-DF2's tests of this slab with Cl, CO and an adatom, a finer k-mesh than the energies' moved an energy of adsorption by up to 0.01 eV (0.8%), a wider cell (where the site was the same) by 0.007 eV (0.4%), and more held layers by 0.01 eV (0.6%), where the percentages are of those energies' mean size. r²SCAN+rVV10 makes the clean slab a stronger magnet than rev-vdW-DF2 does (0.81 μB an atom against 0.65), and can stand apart on it: counted from CH₄ and H₂, it puts a C atom 0.48 eV higher, against at most 0.13 on the pure metals without spin.", "method": "Plane-wave PAW DFT in our DFT code. rev-vdW-DF2 made the structures and vibrations, from starts that learned potentials proposed, and r²SCAN+rVV10, optB88-vdW and RPBE are single points on those structures. optB88-vdW is close kin to rev-vdW-DF2, so their agreement shows little, and RPBE has no dispersion, so it binds large fragments too weakly. A star marks what is adsorbed. Each fragment is alone in its cell on a clean face, where a film that grows is crowded and rough. Energies are electronic, with no zero-point energy unless they say so. The slab is Ni64, with its lowest 32 atoms held, in a cell of 0.85 nm² by 22.5 Å, with a dipole correction. Its k-mesh is 2×2 shifted for structures and 3×3 shifted for energies, which are extrapolated from a Gaussian smearing of 0.2 eV. Each energy had a search for lower electronic states. rev-vdW-DF2's also tested for a magnet, and the other methods have spin only where it found one. Wavenumbers are with the slab held still, so by the reduced mass the stretch of a bond to one of its atoms is too low, by up to about half where that atom is much the lighter. Reactants and products are each at their lowest found, and apart, from runs that aren't among those timed here. Atoms count as bonded within 1.22 times the sum of their covalent radii plus 0.1 Å, and hollows of different stacking aren't told apart.", "search": "The learned potential PET-MAD began 18 scans and 40 guesses with the bonds half made, and refined the lowest. A second search began from a low pose of cyclo[C(CH3)N(CH3)SiHN(CH3)]* that DFT had relaxed, and DFT also tried pulling that apart. DFT tried 1 of the lowest paths, and a lower one may exist. Moves between sites and conformers are taken to be faster than the step. One calculator jumped between all these structures, which is the likely cause of any warning on its trajectory's energy.", "known_errors": ["Against 15 barriers of small molecules on Ru, Rh, Ir and NiAl, derived from measurements (three are those of functionals that match molecular beams, one of them RPBE), the mean absolute error was 0.41 eV (46% of the mean size) in rev-vdW-DF2, 0.50 (55%) in r²SCAN+rVV10, 0.35 (39%) in optB88-vdW and 0.16 (18%) in RPBE. On average rev-vdW-DF2 put the 7 from the gas 0.56 eV (77%) too low, the 5 splittings on the surface 0.29 eV (31%) too low and the 3 recombinations 0.28 eV (22%) too high. In rev-vdW-DF2, 29 differences between them of over 0.2 eV (0.87 on average) were 58% off, and 86% had the right sign. So rev-vdW-DF2 missed our pass mark (0.2 eV and 25%, with differences under 50% off and 85% right in sign). RPBE met it. Trends between faces are barely tested. No measured case had a halogen, a precursor or a large ligand, or was on Mo or a silicide.", "A random 162 steps were searched again on PET-MAD alone, about three times as hard and from another seed. In rev-vdW-DF2 its top was over 0.1 eV lower (about 14% of a typical barrier) in 24, and that much higher in 11. Only 10 of the lower ones were converged saddles that lead to the products, and those were at most 0.5 eV lower.", "As a test of the program alone, VASP made r²SCAN+rVV10 single points on the same structures for 1099 steps of smaller fragments without spin. Its barriers differed from our DFT code's by a mean 0.004 eV (0.6% of their mean size), and by at most 0.03."], "outcome": "On the lowest proposed path DFT found no saddle, and its start relaxed straight to the products. The top is no stationary point: DFT relaxed it with its reacting coordinates held where PET-MAD's path was highest, and with springs on any other bond within the adsorbate that was about to part.", "top_above_the_reactants_eV": {"r²SCAN+rVV10": 0.3, "optB88-vdW": 0.34}, "reaction_energy_eV": {"r²SCAN+rVV10": -0.51, "optB88-vdW": -0.45, "RPBE": -0.29, "signs": "agree"}, "rates": {"about": "By transition-state theory, at kT/h over the highest in free energy of the top and the two sides, with no tunnelling, diffusion or count of equivalent paths. Where two fragments meet, a constant is per site, and is to be multiplied by both coverages. The adsorbate's atoms vibrate harmonically on a rigid slab, with imaginary modes and those under 50 cm⁻¹ raised to that, which understates the entropy of what is loosely bound.", "°C": [200, 300, 400], "forward": {"rev-vdW-DF2_zero_point_change_to_the_top_eV": -0.05, "rev-vdW-DF2_prefactor_over_the_top_at_300_°C_per_s": "6.7e+11", "log10_rate_constant_per_s": {"rev-vdW-DF2": [9.1, 9.6, 9.9], "r²SCAN+rVV10": [9.2, 9.6, 10.0], "optB88-vdW": [8.8, 9.3, 9.7], "RPBE": [7.1, 7.9, 8.5], "range": [2.1, 1.7, 1.5], "range_without_RPBE": [0.4, 0.3, 0.3]}}, "backward": {"rev-vdW-DF2_zero_point_change_to_the_top_eV": -0.04, "rev-vdW-DF2_prefactor_over_the_top_at_300_°C_per_s": "4.0e+12", "log10_rate_constant_per_s": {"rev-vdW-DF2": [4.3, 5.8, 6.9], "r²SCAN+rVV10": [4.3, 5.8, 6.8], "optB88-vdW": [4.5, 6.0, 7.0], "RPBE": [4.5, 6.0, 7.0], "range": [0.2, 0.2, 0.2], "range_without_RPBE": [0.2, 0.2, 0.2]}}}, "in_rev-vdW-DF2": {"apart": {"cyclo[C(CH3)N(CH3)SiHN(CH3)]*": "C to 1 Ni; N to 1 Ni (×2); Si to 3 Ni", "cyclo[C(CH3)N(CH3)SiN(CH3)]*": "C to 1 Ni; N to 1 Ni (×2); Si to 3 Ni", "H*": "H to 3 Ni"}, "along_the_path": {"top": {"eV_against_the_top_on_the_structures_mesh": 0.0, "parting_Si11–H12_Å": 1.87, "bonded": "C to 1 Ni; N to 1 Ni (×2); Si to 4 Ni; H to 1 Ni"}, "after": {"eV_against_the_top_on_the_structures_mesh": -0.79, "parting_Si11–H12_Å": 4.2, "bonded": "C to 1 Ni; N to 1 Ni (×2); Si to 3 Ni; H to 3 Ni"}}, "at_the_top": {"bonds_to_the_slab_Å": {"C5–Ni(s)": [2.04], "N6–Ni(s)": [1.99], "Si11–Ni(s)": [2.21, 2.44, 2.74, 2.82], "H12–Ni(s)": [1.56], "N13–Ni(s)": [1.95]}, "own_bonds_Å": {"C1–C5": 1.51, "C5–N6": 1.46, "N6–C7": 1.46, "N6–Si11": 1.86, "Si11–H12": 1.87, "C5–N13": 1.45, "Si11–N13": 2.0, "N13–C14": 1.46}, "bader_charge_e": -0.07, "bader_charges_e": {"C1": 0.02, "C5": 0.49, "N6": -1.28, "C7": 0.32, "Si11": 1.35, "N13": -1.18, "C14": 0.32}, "work_function_eV": {"clean": 5.33, "with_it": 3.95}, "d_band_centre_of_the_bonded_atoms_when_clean_eV": -1.46, "moment_of_the_cell_μB": {"clean": 41.45, "with_it": 39.65}, "largest_move_of_a_slab_atom_Å": 0.21, "wavenumbers_cm-1": "56 92 116 166 172 189 229 243 250 262 297 306 309 316 362 425 444 519 570 606 658 719 819 997 1012 1080 1084 1092 1123 1145 1164 1217 1342 1376 1383 1388 1406 1411 1421 1426 1431 1440 2876 2885 2899 2946 2957 2998 3002 3004 3037", "structure_Å": "C1 0.00 0.00 3.12; H2 0.35 0.30 4.13; H3 0.04 -1.09 3.04; H4 -1.05 0.30 3.01; C5 0.85 0.63 2.04; N6 0.90 2.08 1.98; C7 -0.06 2.89 2.72; H8 -1.10 2.70 2.38; H9 0.16 3.95 2.55; H10 0.01 2.68 3.80; Si11 2.76 2.26 1.90; H12 2.56 4.11 1.71; N13 2.27 0.33 2.00; C14 2.82 -0.69 2.90; H15 2.41 -1.69 2.66; H16 2.60 -0.45 3.95; H17 3.91 -0.72 2.75; Ni(s) 0.11 0.12 0.21; Ni(s) 1.20 2.30 0.02; Ni(s) 2.56 4.38 0.17; Ni(s) 3.85 2.26 -0.02; Ni(s) 2.58 0.10 0.09"}}, "run_times": ["a search for a fragment's poses with the learned potential PET-MAD (81 atoms): 869 s on 16 vCPUs (AMD EPYC).", "a search for a step's saddles with the learned potential PET-MAD, 2 runs (81 atoms): 890 to 5,789 s each on 16 vCPUs (AMD EPYC, Intel Xeon).", "rev-vdW-DF2 search for a saddle and its ends in our DFT code, with the learned potential PET-MAD choosing the steps, 3 runs (81 atoms): 629 to 2,371 s each on 16 vCPUs (AMD EPYC, Intel Xeon).", "rev-vdW-DF2 relaxation of a slab in our DFT code (64 atoms): 78 s on 16 vCPUs (AMD EPYC).", "rev-vdW-DF2 single point on a slab in our DFT code, with a search for lower electronic states, 3 runs (64 to 81 atoms): 145 to 168 s each on 16 vCPUs (AMD EPYC, Intel Xeon).", "r²SCAN+rVV10 single point on a slab in our DFT code, with a search for lower electronic states, 2 runs (64 to 81 atoms): 550 to 741 s each on 16 vCPUs (AMD EPYC, Intel Xeon).", "optB88-vdW single point on a slab in our DFT code, with a search for lower electronic states, 2 runs (64 to 81 atoms): 158 to 167 s each on 16 vCPUs (AMD EPYC).", "RPBE single point on a slab in our DFT code, with a search for lower electronic states, 2 runs (64 to 81 atoms): 166 to 316 s each on 16 vCPUs (AMD EPYC, Intel Xeon).", "rev-vdW-DF2 force constants of an adsorbate by finite differences in our DFT code, 3 runs (81 atoms): 749 to 2,168 s each on 16 vCPUs (AMD EPYC, Intel Xeon)."]}